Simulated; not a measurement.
{"formula": "ZnCl2", "space_group": "Pna2_1", "property": "large polarons", "method": {"name": "r²SCAN+rVV10, by Fröhlich's model and Feynman's solution of it, from the band masses, the Born charges and the vibrations at Γ, with the response to a field in r²SCAN", "program": "dft", "known_error": "In our tests on six simple semiconductors and halides, the electrons' coupling lay within 20% of the value that follows from measurements in five (listed by Devreese, arXiv:cond-mat/0004497) and was half of it in CuCl (whose measured phonon we took from memory), and holes, edges of d or f bands and compounds of Pb, Bi or Po weren't tested."}, "notes": ["Masses are in electron masses, at the polar phonons' energy from each band edge, and α is the Fröhlich coupling. The model leaves out short-range forces, which can trap a carrier whatever its α.", "The remaining notes are on the crystal's structure and ground state.", "The gap of a halide in r²SCAN+rVV10 is typically 25 to 35% too narrow, by our tests."], "values": {"electron_frohlich_coupling": 2.18, "electron_polaron_binding_meV": 60, "electron_polaron_mass_m_e": 0.67, "hole_frohlich_coupling": 4.61, "hole_polaron_binding_meV": 132, "hole_polaron_mass_m_e": null, "mean_longitudinal_polar_phonon_meV": 27}, "structure": {"cell": {"a": 6.367, "b": 7.518, "c": 6.055}, "sites": [["Zn", "4a", 0.0839, 0.125, 0], ["Cl", "4a", 0.0751, 0.1259, 0.3755], ["Cl", "4a", 0.0807, 0.6268, 0.3744]], "relaxed_in": "r²SCAN+rVV10", "starting_structure": "a calculated one from the Materials Project"}, "ground_state": {"method": "r²SCAN+rVV10", "program": "dft", "energy_above_hull_meV_per_atom": 0, "magnetic_order": "none"}, "notes_on_the_results": {"notes": ["ε∞ is 2.98 and ε₀ is 5.19, and 1/ε∞ − 1/ε₀, as a mean over directions, is 0.142. The longitudinal polar modes that screen most lie between 13 and 41 meV. One mean stands for them only roughly.", "Electrons, at Γ: the conductivity mass is 0.44, and α uses ⟨√m⟩² = 0.43. Summed over the polar modes, α is 2.18, and with a mean phonon of 27 meV the length √(ħ/2mω) is 18.1 Å. The polaron is bound by 60.0 meV, and its mass is 0.67.", "Holes, at Γ: the conductivity mass is 2.1, and α uses ⟨√m⟩² = 2.0, over 2 bands. Summed over the polar modes, α is 4.61, and with a mean phonon of 27 meV the length √(ħ/2mω) is 8.5 Å. The polaron is bound by 132 meV, and its mass is 8.4. With the band's anisotropy, the coupling adds to the polaron's mass, to first order, as α = 5.53 would in a round band. The bands' mixing, which is left out, would make the polaron heavier. By direction and band, the masses run from about 0.60 to 4.0 or more, so one mass stands for them only roughly. The polaron's mass counts as no value, since at so strong a coupling it rises steeply with any error in α, and the carrier may trap itself.", "Each band within 0.12 eV of an edge is calculated out to 0.4 Å⁻¹ from it, and interpolated smoothly between the calculated directions. The conductivity mass is from the carriers' mean squared speed in those bands, by Boltzmann's weights. Their kT is set to two fifths of the phonons' energy, so that a parabolic band's current would be carried at that energy.", "For the coupling and the range of masses, a band is taken as a parabola in each direction, which understates α and the polaron's mass where it flattens further out. Where it doesn't reach the phonons' energy, the parabola is fitted where it comes nearest to that, and is rough. In the coupling, a split-off band counts by its Boltzmann factor at 300 K, or is left out if it's over 0.04 eV away and flat in some direction. A polaron's mass is the conductivity mass times the factor that Feynman's whole solution gives for the ellipsoid that best fits its band."]}, "run_times": {"this_property": ["r²SCAN+rVV10 finite-difference Γ-point phonons with their ground state (12 atoms, 36 k-points): 81 s on 16 vCPUs (Intel Xeon).", "r²SCAN DFPT permittivity and Born charges with their ground state (12 atoms, 36 k-points, further k-points of its own for the field's response): 17 s on 16 vCPUs (Intel Xeon).", "r²SCAN+rVV10 single point with band energies (12 atoms, 36 k-points, bands at 56 k-points): 15 s on 16 vCPUs (Intel Xeon).", "Together these used 30 vCPU-minutes."]}}